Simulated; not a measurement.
{"formula": "Ba3Th2PuN6", "space_group": "C2/m", "property": "magnetic ground state among collinear orders", "method": {"name": "r²SCAN", "program": "dft", "known_error": "On compounds of Ce, Yb and the actinides in our tests, it told rightly whether a magnet has a net moment or is an antiferromagnet in 29 of 41, and gave moments to 30 of 43 that have no magnetic order."}, "notes": ["The moments are spins alone, and a site's is that within a sphere whose radius is about 0.4 of its atom's shortest bond.", "A label such as N1 counts that element's sites, in the structure's order.", "The values with spin–orbit coupling rest on a further run, with no atom moved and the spins started along c. All the others leave it out. A small change in an actinide's spin doesn't show that the coupling matters little.", "A partly filled 5f shell has several states in r²SCAN, and a calculation can end in one that is up to 0.1 eV per atom above the lowest, with another gap and another ranking of the magnetic orders. In our tests, r²SCAN's volumes for metals with moments on plutonium ran from 6% too small to 10% too large.", "The moments on plutonium are the spins alone, without the orbital moment, which opposes the spin and is usually as large or larger. The real moments on plutonium, and their order, may be quite different, and in many such metals they vanish.", "r²SCAN can give a metal moments that are too large, or that the real one lacks, and can choose the wrong order."], "caution": "Some of these results are doubtful; see the notes after them.", "values": {"magnetic_order": "ferromagnetic", "kind_of_order_is_decided_in_this_method": false, "net_moment_μB_per_formula_unit": 4.0, "magnetisation_T": 0.2, "site_moments_μB": {"Pu": 3.73, "N1": -0.06, "N2": -0.07}, "with_spin_orbit": {"sizes_of_spin_moments_μB": {"Pu": 3.5}, "net_spin_moment_μB_per_formula_unit": 3.83}, "without_it_on_the_same_k_points": {"sizes_of_spin_moments_μB": {"Pu": 3.73}, "net_spin_moment_μB_per_formula_unit": 4.0}, "list_of_orders": [{"order": "parallel spins", "energy_meV_per_magnetic_atom": 0}, {"order": "spins opposed in none of the Pu–Pu pairs at 6.46 Å and all at 6.75 Å", "energy_meV_per_magnetic_atom": 0.5}, {"order": "spins opposed in 2/3 of the Pu–Pu pairs at 6.46 Å and none at 6.75 Å", "energy_meV_per_magnetic_atom": 2.7}, {"order": "spins opposed in 2/3 of the Pu–Pu pairs at 6.46 Å and all at 6.75 Å", "energy_meV_per_magnetic_atom": 3.1}]}, "structure": {"cell": {"a": 6.462, "b": 11.187, "c": 6.752, "beta": 108.54}, "sites": [["Ba", "2a", 0, 0, 0], ["Ba", "4g", 0, 0.337, 0], ["Th", "4h", 0, 0.1669, 0.5], ["Pu", "2d", 0, 0.5, 0.5], ["N", "4i", 0.2389, 0, 0.6925], ["N", "8j", 0.225, 0.3385, 0.691]], "relaxed_in": "r²SCAN", "starting_structure": "a calculated one from the Alexandria database"}, "ground_state": {"method": "r²SCAN", "program": "dft", "energy_above_hull_meV_per_atom": 47}, "notes_on_the_results": {"notes": ["By their coarse meshes of k-points, the list's energies can be several meV off.", "The magnetic order is undecided, since the lowest states are too close to rank with confidence. One of them has opposed spins and no net moment, and the values are for another.", "This is the lowest state found from six collinear starts. The list's distances and energies, per Pu, are from rougher runs with fewer k-points, on the structure relaxed from parallel spins. With the full k-points, and relaxed only where that promised a gain, the best other state lies 0.8 meV per Pu higher. The gap depends on the order: in r²SCAN and on the same k-points, another state, with opposed spins and no net moment, has a gap of 0.26 eV.", "It is a half-metal, with its gap in the minority spin. DFT can miss strong correlation in the 5f bands of plutonium, so the real states at the Fermi level may be quite different.", "The ground state's bands, in r²SCAN, touch or overlap only slightly, and that functional can close a real gap.", "Spin–orbit coupling takes the ground state's density of states at the Fermi level from 0.01 to 0.04 per eV per atom."]}}